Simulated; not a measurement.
{"series": "Guests on sites of Si at the quadruple Shockley stacking fault (4,4) on (0 0 0 1) in 4H-SiC", "what_changes": "the guest", "about": "These values are gathered from the members' own records, and the series may have further members that aren't given here. A pair of members is compared in the methods that have both. The methods disagree on it if two put it in opposite orders, each by more than any stated margin, and it's otherwise too close to tell if one is within that margin. Signs are counted likewise. A percentage is null where the mean size is within the margin. Agreement between methods doesn't show that they're right.", "quantities": [{"quantity": "the segregation energy on the site nearest the fault's middle, in eV", "methods_and_checks": ["Each energy is against a site far from the fault, and is negative where the fault binds the guest. r²SCAN relaxed a member in the DFT code, with plane waves and PAW, and any other functional is a single point on that structure, scaled to its own volume but for HSE06 and TASK. No segregation energy has been checked against a measurement."], "members": [{"member": "O on a site of Si, neutral", "note": "The perfect crystal has two unlike sites, and the reference is the lower, which is hexagonal. Far from the fault the cubic one lies 0.016 eV higher in r²SCAN, and that much of such a site's energy isn't the fault's doing. Though O has no moment, these aren't closed shells, as two carbon atoms beside it carry opposite moments of about 0.5 μB.", "r2SCAN": -0.019, "HSE06": -0.018, "PBEsol": -0.022}, {"member": "Te on a site of Si, neutral", "note": "The perfect crystal has two unlike sites, and the reference is the lower, which is cubic. Far from the fault the hexagonal one lies 0.000 eV higher in r²SCAN, and that much of such a site's energy isn't the fault's doing.", "r2SCAN": -0.148, "HSE06": -0.123, "PBEsol": -0.145}], "agreement": {"margin": 0.01, "all methods": {"on_each_member's_sign": {"agree": 2, "disagree": 0}, "on_each_pair's_order": {"agree": 1, "disagree": 0}}, "HSE06 against r2SCAN": {"on_each_member's_sign": {"agree": 2, "disagree": 0}, "on_each_pair's_order": {"agree": 1, "disagree": 0}, "mean_difference": 0.013, "mean_absolute_difference_as_percent_of_the_mean_size": 15.6, "mean_absolute_difference_in_changes_between_members_as_percent_of_their_mean_size": 18.6}, "PBEsol against r2SCAN": {"on_each_member's_sign": {"agree": 2, "disagree": 0}, "on_each_pair's_order": {"agree": 1, "disagree": 0}, "mean_difference": 0.0, "mean_absolute_difference_as_percent_of_the_mean_size": 3.6, "mean_absolute_difference_in_changes_between_members_as_percent_of_their_mean_size": 4.7}}}, {"quantity": "the segregation energy on the next site, 1.6 Å from the fault's middle, in eV", "methods_and_checks": ["Each energy is against a site far from the fault, and is negative where the fault binds the guest. r²SCAN relaxed a member in the DFT code, with plane waves and PAW, and any other functional is a single point on that structure, scaled to its own volume but for HSE06 and TASK. No segregation energy has been checked against a measurement."], "members": [{"member": "O on a site of Si, neutral", "note": "The perfect crystal has two unlike sites, and the reference is the lower, which is hexagonal. Far from the fault the cubic one lies 0.016 eV higher in r²SCAN, and that much of such a site's energy isn't the fault's doing. Though O has no moment, these aren't closed shells, as two carbon atoms beside it carry opposite moments of about 0.5 μB.", "r2SCAN": -0.008, "HSE06": -0.007, "PBEsol": -0.02}, {"member": "Te on a site of Si, neutral", "note": "The perfect crystal has two unlike sites, and the reference is the lower, which is cubic. Far from the fault the hexagonal one lies 0.000 eV higher in r²SCAN, and that much of such a site's energy isn't the fault's doing."}]}]}